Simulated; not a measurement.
{"formula": "Ag2Mn3S6", "space_group": "C2/m", "property": "phonon spectrum", "method": {"name": "harmonic phonons by finite displacements in r²SCAN", "program": "The DFT code for the forces and phonopy 4.13 for the interpolation, with our own scripts for the force constants and sums", "known_error": "In our tests on crystals that r²SCAN makes magnetic metals, the highest optical frequency at Γ, without any longitudinal shift, was typically 4% from the measured one and at worst 19% (12 crystals), but it gave a stable ferromagnet (hcp Co) a large imaginary mode in two programs."}, "notes": ["The force constants are from frozen waves at 6 distinct wavevectors, on a superlattice that is at least 12 Å across. The softest waves were calculated again with more k-points.", "The electrons are smeared by 0.15 eV, which weakens any anomaly that comes from the Fermi surface.", "The sums over the modes are given whether or not the crystal survives to each temperature, and leave out anharmonicity, thermal expansion, the electrons' part and the spins' part.", "The k-points can move a metal's low modes far: in our tests a denser mesh raised one by half in one metal, and made a large imaginary one real in another.", "An instability that the Fermi surface causes between the calculated wavevectors could be missed, as could a weak one to a uniform strain.", "The Debye temperature is that of a Debye spectrum with the same mean frequency, and can lie far from the usual one, which rests on the sound waves.", "Wavevectors q are in the reciprocal axes of the conventional cell. After ≡ comes the shortest equivalent one.", "The remaining notes are on the crystal's structure and ground state.", "Without a U, r²SCAN can turn an insulating sulfide or selenide with moments into a metal, as r²SCAN did GaV₄S₈ in our tests, though most such metals had no gap in HSE06 either.", "r²SCAN can give a metal moments that are too large, or that the real one lacks, and can choose the wrong order."], "caution": "Some of these results are doubtful; see the notes after them.", "values": {"has_imaginary_modes": false, "highest_frequency_cm-1": 337, "optical_frequencies_at_gamma_cm-1": [41, 42, 62, 73, 98, 111, 123, 139, 156, 158, 164, 174, 180, 182, 213, 217, 222, 225, 225, 242, 245, 275, 275, 283, 288, 291, 307, 307, 308, 333], "frequencies_at_zone_boundary_cm-1": {"q = (0, 0, 1/2)": [23, 32, 36, 42, 54, 61, 85, 96, 104, 119, 132, 154, 168, 172, 186, 191, 193, 203, 212, 212, 220, 222, 228, 252, 264, 274, 284, 287, 294, 306, 311, 318, 337], "q = (1/2, 1/2, 1/2)": [32, 38, 49, 51, 79, 80, 96, 104, 106, 110, 128, 136, 146, 152, 165, 186, 192, 208, 213, 217, 223, 235, 235, 258, 259, 272, 283, 296, 307, 310, 313, 316, 321], "q = (1/2, 1/2, 0)": [33, 37, 54, 59, 61, 73, 100, 102, 108, 121, 123, 138, 146, 149, 187, 188, 198, 207, 220, 220, 226, 231, 233, 246, 253, 274, 283, 296, 300, 310, 314, 319, 321], "q = (1, 0, 0) ≡ (0, 1, 0)": [36, 38, 50, 54, 67, 75, 101, 103, 111, 117, 130, 146, 147, 158, 168, 182, 187, 199, 211, 212, 217, 232, 233, 269, 271, 272, 285, 285, 294, 299, 323, 324, 333], "q = (1, 0, 1/2) ≡ (0, 1, 1/2)": [36, 36, 52, 66, 85, 90, 97, 98, 101, 113, 116, 128, 148, 163, 165, 182, 193, 205, 215, 215, 231, 243, 252, 263, 270, 273, 275, 279, 293, 297, 316, 317, 321]}, "dispersion_cm-1": {"(ζ, 0, 0)": {"ζ = 0": [0, 0, 0, 41, 42, 62, 73, 98, 111, 123, 139, 156, 158, 164, 174, 180, 182, 213, 217, 222, 225, 225, 242, 245, 275, 275, 283, 288, 291, 307, 307, 308, 333], "ζ = 1/2*": [34, 36, 56, 58, 62, 77, 86, 102, 114, 121, 126, 128, 136, 172, 183, 187, 197, 209, 213, 218, 221, 238, 245, 256, 261, 272, 279, 281, 289, 299, 321, 321, 334], "ζ = 1": [36, 38, 50, 54, 67, 75, 101, 103, 111, 117, 130, 146, 147, 158, 168, 182, 187, 199, 211, 212, 217, 232, 233, 269, 271, 272, 285, 285, 294, 299, 323, 324, 333]}, "(0, ζ, 0)": {"ζ = 0": [0, 0, 0, 41, 42, 62, 73, 98, 111, 123, 139, 156, 158, 164, 174, 180, 182, 213, 217, 222, 225, 225, 242, 245, 275, 275, 283, 288, 291, 307, 307, 308, 333], "ζ = 1/2*": [24, 34, 42, 43, 60, 70, 90, 92, 105, 130, 141, 143, 150, 168, 169, 184, 188, 188, 215, 216, 218, 238, 241, 248, 254, 278, 291, 300, 302, 309, 312, 315, 319], "ζ = 1": [36, 38, 50, 54, 67, 75, 101, 103, 111, 117, 130, 146, 147, 158, 168, 182, 187, 199, 211, 212, 217, 232, 233, 269, 271, 272, 285, 285, 294, 299, 323, 324, 333]}, "(0, 0, ζ)": {"ζ = 0": [0, 0, 0, 41, 42, 62, 73, 98, 111, 123, 139, 156, 158, 164, 174, 180, 182, 213, 217, 222, 225, 225, 242, 245, 275, 275, 283, 288, 291, 307, 307, 308, 333], "ζ = 1/4*": [13, 22, 37, 42, 56, 61, 65, 91, 115, 124, 130, 155, 165, 171, 182, 184, 187, 208, 215, 215, 223, 225, 239, 239, 271, 275, 284, 288, 291, 306, 309, 313, 335], "ζ = 1/2": [23, 32, 36, 42, 54, 61, 85, 96, 104, 119, 132, 154, 168, 172, 186, 191, 193, 203, 212, 212, 220, 222, 228, 252, 264, 274, 284, 287, 294, 306, 311, 318, 337]}}, "density_of_states": {"bin_width_cm-1": 20, "percent_of_modes": [0, 6, 7, 5, 6, 6, 7, 4, 5, 8, 8, 8, 6, 5, 8, 8, 4]}, "mean_frequency_cm-1": 185, "mean_frequency_by_element_cm-1": {"Ag": 71, "Mn": 192, "S": 220}, "debye_temperature_of_the_mean_frequency_K": 355, "widest_gap_cm-1": 0, "zero_point_energy_meV_per_atom": 34.4, "vibrational_free_energy_meV_per_atom": {"50 K": 34, "100 K": 29, "200 K": 10, "298 K": -19, "600 K": -151, "1000 K": -386}, "vibrational_entropy_J_per_K_mol_atoms": {"50 K": 4.5, "100 K": 11.7, "200 K": 24.2, "298 K": 33.1, "600 K": 49.8, "1000 K": 62.4}, "isochoric_heat_capacity_J_per_K_mol_atoms": {"50 K": 6.9, "100 K": 14.4, "200 K": 21.1, "298 K": 23.0, "600 K": 24.4, "1000 K": 24.8}, "isochoric_specific_heat_at_298_K_J_per_g_K": 0.442, "mean_on_site_force_constant_N_per_m": {"Ag": 49, "Mn": 145, "S": 100}, "rms_displacement_along_one_axis_at_298_K_Å": null, "rms_displacement_along_one_axis_at_0_K_Å": null, "rms_displacement_by_axis_at_298_K_Å": null}, "structure": {"cell": {"a": 6.22, "b": 10.388, "c": 6.614, "beta": 104.54}, "sites": [["Ag", "4g", 0, 0.1653, 0], ["Mn", "2c", 0, 0, 0.5], ["Mn", "4h", 0, 0.3322, 0.5], ["S", "4i", 0.2775, 0, 0.3038], ["S", "8j", 0.2048, 0.1673, 0.7162]], "relaxed_in": "r²SCAN", "starting_structure": "a calculated one from the Alexandria database"}, "ground_state": {"method": "r²SCAN", "program": "dft", "energy_above_hull_meV_per_atom": 14, "magnetic_order": "ferromagnetic"}, "notes_on_the_results": {"notes": ["No mode is imaginary at the wavevectors that were calculated. Between them the interpolation dips to 5i cm⁻¹ in a few modes, which is probably its own error.", "The zone's boundary is listed only where a wave doubles the cell. The softest mode there has 52% of its kinetic energy on S and 43% on Mn, and moves the atoms mostly along b.", "The spectrum has no gap wider than 6 cm⁻¹.", "The displacements are unsettled and may be far off, and the sums at 50 to 200 K are less sure than the rest, since they rest on the longest waves, which the interpolation makes too soft.", "The forces are those of its calculated ferromagnetic order at 0 K.", "The dispersion's lines are in the reciprocal axes of the conventional cell, and run from Γ up to the wave that doubles the primitive cell. A point with * is interpolated, which is least sure for the lowest branches, and can make a real mode imaginary. Here the interpolation may well make the lowest modes too soft."]}, "run_times": {"this_property": ["r²SCAN single point, 101 runs (spin-polarised): from 19 s (11 atoms, 360 k-points) to 4.2 min (22 atoms, 384 k-points) on 16 vCPUs, summing to 2.6 h.", "phonopy, phonon spectrum and thermal properties from given force constants (11 atoms): 2 s on 4 vCPUs (AMD EPYC).", "phonopy, phonon density of states from given force constants (11 atoms): 2 s on 4 vCPUs (AMD EPYC).", "phonopy, phonon dispersion from given force constants (11 atoms): 2 s on 4 vCPUs (AMD EPYC).", "Together these used 41 vCPU-hours."]}}